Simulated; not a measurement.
{"series": "A molecule breaks one of a surface atom's bonds (the etchant: H₂O; the surface: Si₀.₅Ge₀.₅(100)-(2×1), with one H on each dimer atom; the site: 4; the bond: to *Ge (a back bond); the atom's end groups: (OH)₃; the atom's bonds to the solid: 1; the earlier steps: 2 × H₂O)", "what_changes": "the proton's relay", "about": "These values are gathered from the members' own records, and the series may have further members that aren't given here. A pair of members is compared in the methods that have both. The methods disagree on it if two put it in opposite orders, each by more than any stated margin, and it's otherwise too close to tell if one is within that margin. Signs are counted likewise. A percentage is null where the mean size is within the margin. Agreement between methods doesn't show that they're right.", "quantities": [{"quantity": "the barrier from the lowest earlier minimum on the surface to the saddle, in eV", "methods_and_checks": ["Plane-wave PAW DFT on slabs in VASP 6.6.1, with no zero-point terms. A learned potential proposed the structures, r²SCAN+rVV10 converged them, and any other method is a single point on those. Where 17 saddles from the same search were set against experiments, mostly for small molecules on silicon and metals, r²SCAN+rVV10's energy from the gas was off by 0.38 eV on average (70% of their mean size), and too low in 16. Against seven measured activation energies of eliminations from silanes, halodisilanes and germanes in the gas, r²SCAN+rVV10 with zero-point terms was off by 0.18 eV on average (8%), and missed our mark on the changes between like reactions (0.28 eV off, or about 100% of their mean size). On those molecules ωB97M-V (7%) and CCSD(T) (5%) met our marks. The highest step of one atom's removal didn't predict the measured activation energies of eight whole etches of Si and SiO₂, and missed our mark. Three of those, all by halogens or their atoms, had a stage for which no path to a stable product was found, and the other five were off by 0.8 eV on average (about 80%). These checks, and any counts of repeated searches, are from calculations in our DFT code, another code. The quickest 26 of 28 steps that were searched afresh in both codes had the same sort of outcome, though in one a search found only a part of the path. Their r²SCAN+rVV10 barriers and other energies differed by a mean 0.018 eV (under 2%), and by at most 0.05 eV but for two reaction energies (0.13 and 0.28 eV), whose searches probably found different products. The other 2 weren't compared. RPBE has no dispersion term, so can put a state that dispersion binds, as it does a large adsorbed molecule, far too high. The methods' agreement is therefore also counted without it. A value “on a cluster” is a hybrid's on the slab, corrected to the named method on a cluster that is cut from it, and so isn't independent of that hybrid's."], "members": [{"member": "H₂O", "note": "Its own record lists a doubt. Earlier steps left its group in a pit, and the value includes the relief of any strain there.", "r²SCAN+rVV10": 0.76, "HSE06-D3(BJ)": 0.86, "rev-vdW-DF2": 0.75, "RPBE": 0.87, "ωB97M-V on a cluster": 0.8}, {"member": "none", "note": "Its own record lists a doubt. Earlier steps left its group in a pit, and the value includes the relief of any strain there.", "r²SCAN+rVV10": 1.13, "HSE06-D3(BJ)": 1.22, "rev-vdW-DF2": 1.09, "RPBE": 1.15, "ωB97M-V on a cluster": 1.19}], "agreement": {"margin": 0.03, "all methods but RPBE and ωB97M-V on a cluster": {"on_each_member's_sign": {"agree": 2, "disagree": 0}, "on_each_pair's_order": {"agree": 1, "disagree": 0}}, "all methods": {"on_each_member's_sign": {"agree": 2, "disagree": 0}, "on_each_pair's_order": {"agree": 1, "disagree": 0}}, "HSE06-D3(BJ) against r²SCAN+rVV10": {"on_each_member's_sign": {"agree": 2, "disagree": 0}, "on_each_pair's_order": {"agree": 1, "disagree": 0}, "mean_difference": 0.095, "mean_absolute_difference_as_percent_of_the_mean_size": 10.1, "mean_absolute_difference_in_changes_between_members_as_percent_of_their_mean_size": 2.7}, "rev-vdW-DF2 against r²SCAN+rVV10": {"on_each_member's_sign": {"agree": 2, "disagree": 0}, "on_each_pair's_order": {"agree": 1, "disagree": 0}, "mean_difference": -0.025, "mean_absolute_difference_as_percent_of_the_mean_size": 2.6, "mean_absolute_difference_in_changes_between_members_as_percent_of_their_mean_size": 8.1}, "RPBE against r²SCAN+rVV10": {"on_each_member's_sign": {"agree": 2, "disagree": 0}, "on_each_pair's_order": {"agree": 1, "disagree": 0}, "mean_difference": 0.065, "mean_absolute_difference_as_percent_of_the_mean_size": 6.9, "mean_absolute_difference_in_changes_between_members_as_percent_of_their_mean_size": 24.3}, "ωB97M-V on a cluster against r²SCAN+rVV10": {"on_each_member's_sign": {"agree": 2, "disagree": 0}, "on_each_pair's_order": {"agree": 1, "disagree": 0}, "mean_difference": 0.05, "mean_absolute_difference_as_percent_of_the_mean_size": 5.3, "mean_absolute_difference_in_changes_between_members_as_percent_of_their_mean_size": 5.4}}}, {"quantity": "the largest rise on the whole way from the reactants to the products, any desorption included, in eV", "methods_and_checks": ["Plane-wave PAW DFT on slabs in VASP 6.6.1, with no zero-point terms. A learned potential proposed the structures, r²SCAN+rVV10 converged them, and any other method is a single point on those. Where 17 saddles from the same search were set against experiments, mostly for small molecules on silicon and metals, r²SCAN+rVV10's energy from the gas was off by 0.38 eV on average (70% of their mean size), and too low in 16. Against seven measured activation energies of eliminations from silanes, halodisilanes and germanes in the gas, r²SCAN+rVV10 with zero-point terms was off by 0.18 eV on average (8%), and missed our mark on the changes between like reactions (0.28 eV off, or about 100% of their mean size). On those molecules ωB97M-V (7%) and CCSD(T) (5%) met our marks. The highest step of one atom's removal didn't predict the measured activation energies of eight whole etches of Si and SiO₂, and missed our mark. Three of those, all by halogens or their atoms, had a stage for which no path to a stable product was found, and the other five were off by 0.8 eV on average (about 80%). These checks, and any counts of repeated searches, are from calculations in our DFT code, another code. The quickest 26 of 28 steps that were searched afresh in both codes had the same sort of outcome, though in one a search found only a part of the path. Their r²SCAN+rVV10 barriers and other energies differed by a mean 0.018 eV (under 2%), and by at most 0.05 eV but for two reaction energies (0.13 and 0.28 eV), whose searches probably found different products. The other 2 weren't compared. RPBE has no dispersion term, so can put a state that dispersion binds, as it does a large adsorbed molecule, far too high. The methods' agreement is therefore also counted without it. A value “on a cluster” is a hybrid's on the slab, corrected to the named method on a cluster that is cut from it, and so isn't independent of that hybrid's."], "members": [{"member": "H₂O", "note": "Its own record lists a doubt. Earlier steps left its group in a pit, and the value includes the relief of any strain there. It includes the relay's own desorption.", "r²SCAN+rVV10": 0.8, "HSE06-D3(BJ)": 0.86, "rev-vdW-DF2": 0.75, "RPBE": 0.87, "ωB97M-V on a cluster": 0.8}, {"member": "none", "note": "Its own record lists a doubt. Earlier steps left its group in a pit, and the value includes the relief of any strain there.", "r²SCAN+rVV10": 1.13, "HSE06-D3(BJ)": 1.22, "rev-vdW-DF2": 1.09, "RPBE": 1.15, "ωB97M-V on a cluster": 1.19}], "agreement": {"margin": 0.03, "all methods but RPBE and ωB97M-V on a cluster": {"on_each_member's_sign": {"agree": 2, "disagree": 0}, "on_each_pair's_order": {"agree": 1, "disagree": 0}}, "all methods": {"on_each_member's_sign": {"agree": 2, "disagree": 0}, "on_each_pair's_order": {"agree": 1, "disagree": 0}}, "HSE06-D3(BJ) against r²SCAN+rVV10": {"on_each_member's_sign": {"agree": 2, "disagree": 0}, "on_each_pair's_order": {"agree": 1, "disagree": 0}, "mean_difference": 0.075, "mean_absolute_difference_as_percent_of_the_mean_size": 7.8, "mean_absolute_difference_in_changes_between_members_as_percent_of_their_mean_size": 9.1}, "rev-vdW-DF2 against r²SCAN+rVV10": {"on_each_member's_sign": {"agree": 2, "disagree": 0}, "on_each_pair's_order": {"agree": 1, "disagree": 0}, "mean_difference": -0.045, "mean_absolute_difference_as_percent_of_the_mean_size": 4.7, "mean_absolute_difference_in_changes_between_members_as_percent_of_their_mean_size": 3.0}, "RPBE against r²SCAN+rVV10": {"on_each_member's_sign": {"agree": 2, "disagree": 0}, "on_each_pair's_order": {"agree": 1, "disagree": 0}, "mean_difference": 0.045, "mean_absolute_difference_as_percent_of_the_mean_size": 4.7, "mean_absolute_difference_in_changes_between_members_as_percent_of_their_mean_size": 15.2}, "ωB97M-V on a cluster against r²SCAN+rVV10": {"on_each_member's_sign": {"agree": 2, "disagree": 0}, "on_each_pair's_order": {"agree": 1, "disagree": 0}, "mean_difference": 0.03, "mean_absolute_difference_as_percent_of_the_mean_size": 3.1, "mean_absolute_difference_in_changes_between_members_as_percent_of_their_mean_size": 18.2}}}, {"quantity": "the saddle's energy from the gas, in eV", "methods_and_checks": ["Plane-wave PAW DFT on slabs in VASP 6.6.1, with no zero-point terms. A learned potential proposed the structures, r²SCAN+rVV10 converged them, and any other method is a single point on those. Where 17 saddles from the same search were set against experiments, mostly for small molecules on silicon and metals, r²SCAN+rVV10's energy from the gas was off by 0.38 eV on average (70% of their mean size), and too low in 16. Against seven measured activation energies of eliminations from silanes, halodisilanes and germanes in the gas, r²SCAN+rVV10 with zero-point terms was off by 0.18 eV on average (8%), and missed our mark on the changes between like reactions (0.28 eV off, or about 100% of their mean size). On those molecules ωB97M-V (7%) and CCSD(T) (5%) met our marks. The highest step of one atom's removal didn't predict the measured activation energies of eight whole etches of Si and SiO₂, and missed our mark. Three of those, all by halogens or their atoms, had a stage for which no path to a stable product was found, and the other five were off by 0.8 eV on average (about 80%). These checks, and any counts of repeated searches, are from calculations in our DFT code, another code. The quickest 26 of 28 steps that were searched afresh in both codes had the same sort of outcome, though in one a search found only a part of the path. Their r²SCAN+rVV10 barriers and other energies differed by a mean 0.018 eV (under 2%), and by at most 0.05 eV but for two reaction energies (0.13 and 0.28 eV), whose searches probably found different products. The other 2 weren't compared. RPBE has no dispersion term, so can put a state that dispersion binds, as it does a large adsorbed molecule, far too high. The methods' agreement is therefore also counted without it. A value “on a cluster” is a hybrid's on the slab, corrected to the named method on a cluster that is cut from it, and so isn't independent of that hybrid's."], "members": [{"member": "H₂O", "note": "Its own record lists a doubt. Earlier steps left its group in a pit, and the value includes the relief of any strain there.", "r²SCAN+rVV10": -0.28, "HSE06-D3(BJ)": -0.12, "rev-vdW-DF2": -0.24, "RPBE": 0.38, "ωB97M-V on a cluster": -0.11}, {"member": "none", "note": "Its own record lists a doubt. Earlier steps left its group in a pit, and the value includes the relief of any strain there.", "r²SCAN+rVV10": 0.66, "HSE06-D3(BJ)": 0.79, "rev-vdW-DF2": 0.66, "RPBE": 0.99, "ωB97M-V on a cluster": 0.77}], "agreement": {"margin": 0.03, "all methods but RPBE and ωB97M-V on a cluster": {"on_each_member's_sign": {"agree": 2, "disagree": 0}, "on_each_pair's_order": {"agree": 1, "disagree": 0}}, "all methods": {"on_each_member's_sign": {"agree": 1, "disagree": 1}, "on_each_pair's_order": {"agree": 1, "disagree": 0}}, "HSE06-D3(BJ) against r²SCAN+rVV10": {"on_each_member's_sign": {"agree": 2, "disagree": 0}, "on_each_pair's_order": {"agree": 1, "disagree": 0}, "mean_difference": 0.145, "mean_absolute_difference_as_percent_of_the_mean_size": 30.9, "mean_absolute_difference_in_changes_between_members_as_percent_of_their_mean_size": 3.2}, "rev-vdW-DF2 against r²SCAN+rVV10": {"on_each_member's_sign": {"agree": 2, "disagree": 0}, "on_each_pair's_order": {"agree": 1, "disagree": 0}, "mean_difference": 0.02, "mean_absolute_difference_as_percent_of_the_mean_size": 4.3, "mean_absolute_difference_in_changes_between_members_as_percent_of_their_mean_size": 4.3}, "RPBE against r²SCAN+rVV10": {"on_each_member's_sign": {"agree": 1, "disagree": 1}, "on_each_pair's_order": {"agree": 1, "disagree": 0}, "mean_difference": 0.495, "mean_absolute_difference_as_percent_of_the_mean_size": 105.3, "mean_absolute_difference_in_changes_between_members_as_percent_of_their_mean_size": 35.1}, "ωB97M-V on a cluster against r²SCAN+rVV10": {"on_each_member's_sign": {"agree": 2, "disagree": 0}, "on_each_pair's_order": {"agree": 1, "disagree": 0}, "mean_difference": 0.14, "mean_absolute_difference_as_percent_of_the_mean_size": 29.8, "mean_absolute_difference_in_changes_between_members_as_percent_of_their_mean_size": 6.4}}}, {"quantity": "the adsorption energy, in eV", "methods_and_checks": ["Plane-wave PAW DFT on slabs in VASP 6.6.1, with no zero-point terms. A learned potential proposed the structures, r²SCAN+rVV10 converged them, and any other method is a single point on those. Where 17 saddles from the same search were set against experiments, mostly for small molecules on silicon and metals, r²SCAN+rVV10's energy from the gas was off by 0.38 eV on average (70% of their mean size), and too low in 16. Against seven measured activation energies of eliminations from silanes, halodisilanes and germanes in the gas, r²SCAN+rVV10 with zero-point terms was off by 0.18 eV on average (8%), and missed our mark on the changes between like reactions (0.28 eV off, or about 100% of their mean size). On those molecules ωB97M-V (7%) and CCSD(T) (5%) met our marks. The highest step of one atom's removal didn't predict the measured activation energies of eight whole etches of Si and SiO₂, and missed our mark. Three of those, all by halogens or their atoms, had a stage for which no path to a stable product was found, and the other five were off by 0.8 eV on average (about 80%). These checks, and any counts of repeated searches, are from calculations in our DFT code, another code. The quickest 26 of 28 steps that were searched afresh in both codes had the same sort of outcome, though in one a search found only a part of the path. Their r²SCAN+rVV10 barriers and other energies differed by a mean 0.018 eV (under 2%), and by at most 0.05 eV but for two reaction energies (0.13 and 0.28 eV), whose searches probably found different products. The other 2 weren't compared. RPBE has no dispersion term, so can put a state that dispersion binds, as it does a large adsorbed molecule, far too high. The methods' agreement is therefore also counted without it. A value “on a cluster” is a hybrid's on the slab, corrected to the named method on a cluster that is cut from it, and so isn't independent of that hybrid's."], "members": [{"member": "H₂O", "note": "Its own record lists a doubt. Earlier steps left its group in a pit, and the value includes the relief of any strain there.", "r²SCAN+rVV10": -1.04, "HSE06-D3(BJ)": -0.98, "rev-vdW-DF2": -0.99, "RPBE": -0.49, "ωB97M-V on a cluster": -0.91}, {"member": "none", "note": "Its own record lists a doubt. Earlier steps left its group in a pit, and the value includes the relief of any strain there.", "r²SCAN+rVV10": -0.48, "HSE06-D3(BJ)": -0.43, "rev-vdW-DF2": -0.42, "RPBE": -0.16, "ωB97M-V on a cluster": -0.42}], "agreement": {"margin": 0.03, "all methods but RPBE and ωB97M-V on a cluster": {"on_each_member's_sign": {"agree": 2, "disagree": 0}, "on_each_pair's_order": {"agree": 1, "disagree": 0}}, "all methods": {"on_each_member's_sign": {"agree": 2, "disagree": 0}, "on_each_pair's_order": {"agree": 1, "disagree": 0}}, "HSE06-D3(BJ) against r²SCAN+rVV10": {"on_each_member's_sign": {"agree": 2, "disagree": 0}, "on_each_pair's_order": {"agree": 1, "disagree": 0}, "mean_difference": 0.055, "mean_absolute_difference_as_percent_of_the_mean_size": 7.2, "mean_absolute_difference_in_changes_between_members_as_percent_of_their_mean_size": 1.8}, "rev-vdW-DF2 against r²SCAN+rVV10": {"on_each_member's_sign": {"agree": 2, "disagree": 0}, "on_each_pair's_order": {"agree": 1, "disagree": 0}, "mean_difference": 0.055, "mean_absolute_difference_as_percent_of_the_mean_size": 7.2, "mean_absolute_difference_in_changes_between_members_as_percent_of_their_mean_size": 1.8}, "RPBE against r²SCAN+rVV10": {"on_each_member's_sign": {"agree": 2, "disagree": 0}, "on_each_pair's_order": {"agree": 1, "disagree": 0}, "mean_difference": 0.435, "mean_absolute_difference_as_percent_of_the_mean_size": 57.2, "mean_absolute_difference_in_changes_between_members_as_percent_of_their_mean_size": 41.1}, "ωB97M-V on a cluster against r²SCAN+rVV10": {"on_each_member's_sign": {"agree": 2, "disagree": 0}, "on_each_pair's_order": {"agree": 1, "disagree": 0}, "mean_difference": 0.095, "mean_absolute_difference_as_percent_of_the_mean_size": 12.5, "mean_absolute_difference_in_changes_between_members_as_percent_of_their_mean_size": 12.5}}}, {"quantity": "the reaction energy, in eV", "methods_and_checks": ["Plane-wave PAW DFT on slabs in VASP 6.6.1, with no zero-point terms. A learned potential proposed the structures, r²SCAN+rVV10 converged them, and any other method is a single point on those. Where 17 saddles from the same search were set against experiments, mostly for small molecules on silicon and metals, r²SCAN+rVV10's energy from the gas was off by 0.38 eV on average (70% of their mean size), and too low in 16. Against seven measured activation energies of eliminations from silanes, halodisilanes and germanes in the gas, r²SCAN+rVV10 with zero-point terms was off by 0.18 eV on average (8%), and missed our mark on the changes between like reactions (0.28 eV off, or about 100% of their mean size). On those molecules ωB97M-V (7%) and CCSD(T) (5%) met our marks. The highest step of one atom's removal didn't predict the measured activation energies of eight whole etches of Si and SiO₂, and missed our mark. Three of those, all by halogens or their atoms, had a stage for which no path to a stable product was found, and the other five were off by 0.8 eV on average (about 80%). These checks, and any counts of repeated searches, are from calculations in our DFT code, another code. The quickest 26 of 28 steps that were searched afresh in both codes had the same sort of outcome, though in one a search found only a part of the path. Their r²SCAN+rVV10 barriers and other energies differed by a mean 0.018 eV (under 2%), and by at most 0.05 eV but for two reaction energies (0.13 and 0.28 eV), whose searches probably found different products. The other 2 weren't compared. RPBE has no dispersion term, so can put a state that dispersion binds, as it does a large adsorbed molecule, far too high. The methods' agreement is therefore also counted without it. A value “on a cluster” is a hybrid's on the slab, corrected to the named method on a cluster that is cut from it, and so isn't independent of that hybrid's. A relay comes back unchanged, so it can't change this energy. Any differences here only show which forms of the surface and the product each case's search found."], "members": [{"member": "H₂O", "note": "Its own record lists a doubt. Earlier steps left its group in a pit, and the value includes the relief of any strain there.", "r²SCAN+rVV10": -0.9, "HSE06-D3(BJ)": -0.71, "rev-vdW-DF2": -0.72, "RPBE": -1.37, "ωB97M-V on a cluster": -0.89}, {"member": "none", "note": "Its own record lists a doubt. Earlier steps left its group in a pit, and the value includes the relief of any strain there.", "r²SCAN+rVV10": -0.9, "HSE06-D3(BJ)": -0.7, "rev-vdW-DF2": -0.72, "RPBE": -1.37, "ωB97M-V on a cluster": -0.89}], "agreement": {"margin": 0.03, "all methods but RPBE and ωB97M-V on a cluster": {"on_each_member's_sign": {"agree": 2, "disagree": 0}, "on_each_pair's_order": {"agree": 0, "disagree": 0, "too_close_to_tell": 1}}, "all methods": {"on_each_member's_sign": {"agree": 2, "disagree": 0}, "on_each_pair's_order": {"agree": 0, "disagree": 0, "too_close_to_tell": 1}}, "HSE06-D3(BJ) against r²SCAN+rVV10": {"on_each_member's_sign": {"agree": 2, "disagree": 0}, "on_each_pair's_order": {"agree": 0, "disagree": 0, "too_close_to_tell": 1}, "mean_difference": 0.195, "mean_absolute_difference_as_percent_of_the_mean_size": 21.7, "mean_absolute_difference_in_changes_between_members_as_percent_of_their_mean_size": null}, "rev-vdW-DF2 against r²SCAN+rVV10": {"on_each_member's_sign": {"agree": 2, "disagree": 0}, "on_each_pair's_order": {"agree": 0, "disagree": 0, "too_close_to_tell": 1}, "mean_difference": 0.18, "mean_absolute_difference_as_percent_of_the_mean_size": 20.0, "mean_absolute_difference_in_changes_between_members_as_percent_of_their_mean_size": null}, "RPBE against r²SCAN+rVV10": {"on_each_member's_sign": {"agree": 2, "disagree": 0}, "on_each_pair's_order": {"agree": 0, "disagree": 0, "too_close_to_tell": 1}, "mean_difference": -0.47, "mean_absolute_difference_as_percent_of_the_mean_size": 52.2, "mean_absolute_difference_in_changes_between_members_as_percent_of_their_mean_size": null}, "ωB97M-V on a cluster against r²SCAN+rVV10": {"on_each_member's_sign": {"agree": 2, "disagree": 0}, "on_each_pair's_order": {"agree": 0, "disagree": 0, "too_close_to_tell": 1}, "mean_difference": 0.01, "mean_absolute_difference_as_percent_of_the_mean_size": 1.1, "mean_absolute_difference_in_changes_between_members_as_percent_of_their_mean_size": null}}}]}